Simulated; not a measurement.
{"formula": "LiSr2Be(B2O5)(BO3)", "space_group": "P2_1/c", "property": "Bader charges", "method": {"name": "r²SCAN, with Bader's analysis of the density", "program": "our DFT code", "known_error": "In our tests on over 100 crystals, our DFT code's and VASP's mean charges of an element differed by 0.01 e in the median, and by about 0.3 e at most, in perchlorates, where our DFT code's match a calculation with all the electrons."}, "notes": ["Sites are numbered by element in the order of the structure's list, and are given only where an element's atoms differ by 0.05 e or more.", "A Bader charge is not an oxidation state: in a salt it's usually smaller, and in an alloy it also counts how the atoms share the space.", "Our own script averages the atoms' charges, and gives any maximum of the density on a bond between two like atoms of a non-metal or metalloid to those atoms.", "The remaining notes are on the crystal's structure and ground state.", "The gap in r²SCAN is typically 20 to 30% too narrow, by our tests."], "values": {"mean_charges_e": {"Li": 0.89, "Sr": 1.68, "Be": 1.76, "B": 2.41, "O": -1.65}, "charges_of_unlike_sites_e": {"O1": -1.68, "O2": -1.66, "O3": -1.68, "O4": -1.63, "O5": -1.63, "O6": -1.67, "O7": -1.66, "O8": -1.61}, "mean_basin_volumes_Å3": {"Li": 3.1, "Sr": 17.0, "Be": 1.4, "B": 1.6, "O": 16.1}}, "structure": {"cell": {"a": 8.596, "b": 6.487, "c": 12.884, "beta": 106.9}, "sites": [["Li", "4e", 0.1256, 0.2291, 0.1709], ["Sr", "4e", 0.1409, 0.7444, 0.5728], ["Sr", "4e", 0.4644, 0.6063, 0.3424], ["Be", "4e", 0.1775, 0.5723, 0.8455], ["B", "4e", 0.0966, 0.5481, 0.294], ["B", "4e", 0.239, 0.2319, 0.4859], ["B", "4e", 0.4384, 0.1502, 0.3811], ["O", "4e", 0.0599, 0.5254, 0.7235], ["O", "4e", 0.1406, 0.0719, 0.4398], ["O", "4e", 0.151, 0.6907, 0.3776], ["O", "4e", 0.1913, 0.0093, 0.731], ["O", "4e", 0.2091, 0.1417, 0.0606], ["O", "4e", 0.3625, 0.5286, 0.8426], ["O", "4e", 0.384, 0.2291, 0.9568], ["O", "4e", 0.4407, 0.7344, 0.1518]], "relaxed_in": "r²SCAN", "starting_structure": "a measured one from the Crystallography Open Database"}, "ground_state": {"method": "r²SCAN", "program": "our DFT code", "energy_above_hull_meV_per_atom": 1, "magnetic_order": "none"}, "run_times": {"this_property": ["Our DFT code, r²SCAN single point with Bader charges (60 atoms, 60 k-points): 39 s on 16 vCPUs (AMD EPYC)."]}}